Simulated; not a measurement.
{"material": "amorphous Ge₀.₈Sc₀.₂O₁.₉ on 4H-SiC", "family": "amorphous insulators on GaN and silicon carbide", "design": {"channel": "4H-SiC", "host": "Ge", "guest": "Sc", "share": 0.2, "nitrogen": 0}, "what": "one cell of amorphous Ge₀.₈Sc₀.₂O₁.₉", "formula": "Sc8Ge32O76", "method": "Quenched from the melt with the learned potential PET-MAD, which also gave the vibrations, and relaxed with its cell in r²SCAN (our DFT code). The gap with vibrations is from one snapshot, so its difference from the gap at rest is noisy. A gap is at Γ. It passes over one filled level for every 20 anions, and up to as many empty ones that are spread over fewer than ten atoms. The optical permittivity is from r²SCAN in VASP.", "check_against_measurements": {"summary": "Barriers for holes were compared with 18 photoemission values from three groups, mostly of simple oxides on GaN. A change of insulator within one group's values was 0.63 eV off, against 1.03 eV for predicting no change, but among the metal oxides alone it was hardly better than predicting no change. Barriers for electrons failed the same check (1.6 eV off, no better than no change), and oxynitrides, the interface's own dipole and the other properties are unchecked.", "properties": {"barrier for holes": {"bar": "missed, with an error in a change of 0.63 eV, where 0.5 was allowed and predicting no change gives 1.03", "least_change_taken_as_resolved": "0.65 eV"}}, "failed": {"barrier for electrons": "an error in a change of 1.63 eV, against a bar of 0.50 and 1.60 for predicting no change"}}, "known_limit": "Against 12 measured cases on GaN and SiC, ten of this method's conduction edges were within about 0.8 eV, as often high as low. MgO's was about 3 eV too low, and that of an oxide of Al and Ti 1.5 eV too high. So a change in the barrier for electrons between insulators was no better than predicting none.", "caveats": ["By our own rule, a cell is partly crystallised if its cations' strongest Bragg peak is over half a perfect crystal's. Glassy ones have 0.15 to 0.4 of it, and some lie between.", "The hybrid's gaps of these glasses can miss those of real films by about 2 eV either way. Silica's is 9.9 eV against a measured 8.9 (Afanas'ev and Stesmans, 2000), and MgO's barriers on GaN are 2.3 eV for holes and 0.1 for electrons, against a measured 1.2 and 2.8 (Supardan and colleagues, 2019)."], "quench_ps": 15.0, "partly_crystallised": false, "density_g_cm3": 3.779, "optical_permittivity_zz": 2.929, "gap_ev": {"r2scan": 3.737, "hse06": 4.899, "dielectric_dependent_pbe0": 6.6, "dielectric_dependent_pbe0_with_vibrations": 6.354}, "cations": {"Ge": {"anions_around": 4.031, "median_bond_angstrom": 1.75}, "Sc": {"anions_around": 5.75, "median_bond_angstrom": 2.12}}, "largest_force_left_ev_angstrom": 0.021, "structure_from_learned_potential": {"lattice_angstrom": [[12.108, 0.0, 0.0], [0.0, 12.108, 0.0], [0.0, 0.0, 12.108]], "sites_fractional": [["O", 0.8417, 0.886, 0.0578], ["O", 0.2387, 0.0269, 0.8578], ["O", 0.4631, 0.7263, 0.1257], ["O", 0.237, 0.1929, 0.3602], ["O", 0.6728, 0.2194, 0.5044], ["O", 0.5595, 0.4243, 0.4474], ["O", 0.3545, 0.4038, 0.3391], ["Sc", 0.1362, 0.2094, 0.1914], ["O", 0.8753, 0.4727, 0.1454], ["O", 0.7019, 0.8752, 0.2545], ["O", 0.7697, 0.1901, 0.0616], ["O", 0.7066, 0.4007, 0.9965], ["O", 0.4598, 0.4363, 0.1293], ["O", 0.9291, 0.8397, 0.2788], ["Ge", 0.3148, 0.6424, 0.56], ["O", 0.1526, 0.8797, 0.6629], ["Ge", 0.8285, 0.633, 0.5505], ["Ge", 0.5983, 0.3845, 0.0971], ["O", 0.2346, 0.5654, 0.4684], ["O", 0.855, 0.6483, 0.4094], ["O", 0.7183, 0.6126, 0.9906], ["Sc", 0.5709, 0.5086, 0.6305], ["Sc", 0.6074, 0.0784, 0.7572], ["Ge", 0.0024, 0.4501, 0.0792], ["Ge", 0.4876, 0.8151, 0.0189], ["O", 0.743, 0.028, 0.8917], ["Ge", 0.4303, 0.0654, 0.0797], ["O", 0.3882, 0.9286, 0.0339], ["O", 0.827, 0.7647, 0.6175], ["Ge", 0.7033, 0.5049, 0.8925], ["Ge", 0.2389, 0.4279, 0.4272], ["Ge", 0.7393, 0.8963, 0.9549], ["O", 0.3597, 0.9995, 0.434], ["O", 0.767, 0.8081, 0.8435], ["O", 0.6251, 0.8527, 0.0312], ["O", 0.2633, 0.6215, 0.1822], ["Ge", 0.8023, 0.2669, 0.5492], ["O", 0.9138, 0.1874, 0.8823], ["O", 0.9908, 0.3554, 0.7333], ["O", 0.4673, 0.195, 0.4443], ["Sc", 0.504, 0.315, 0.8271], ["O", 0.0638, 0.6525, 0.2849], ["Ge", 0.8841, 0.449, 0.7041], ["O", 0.3609, 0.3708, 0.904], ["O", 0.7756, 0.3701, 0.6458], ["Ge", 0.7057, 0.9865, 0.344], ["O", 0.1532, 0.9288, 0.4297], ["O", 0.5752, 0.0705, 0.0682], ["O", 0.0675, 0.5789, 0.0638], ["Ge", 0.018, 0.2795, 0.4038], ["Ge", 0.2166, 0.2027, 0.5091], ["Ge", 0.8179, 0.8225, 0.1871], ["Ge", 0.9679, 0.7256, 0.3614], ["O", 0.593, 0.7685, 0.6899], ["O", 0.357, 0.159, 0.9904], ["O", 0.1063, 0.3952, 0.3747], ["O", 0.2674, 0.3372, 0.5375], ["Ge", 0.8419, 0.0131, 0.5746], ["O", 0.365, 0.8664, 0.7202], ["O", 0.1558, 0.0794, 0.0646], ["Ge", 0.0074, 0.2973, 0.8658], ["Ge", 0.7294, 0.8202, 0.7046], ["O", 0.9697, 0.4109, 0.9436], ["O", 0.4077, 0.0931, 0.2157], ["O", 0.5231, 0.3397, 0.6483], ["O", 0.0118, 0.1947, 0.2904], ["Ge", 0.7642, 0.5615, 0.1212], ["Ge", 0.0745, 0.8821, 0.5429], ["O", 0.0788, 0.3414, 0.1265], ["O", 0.325, 0.7771, 0.506], ["O", 0.2402, 0.6621, 0.6844], ["O", 0.9307, 0.5478, 0.6107], ["O", 0.814, 0.9838, 0.4379], ["Sc", 0.4986, 0.488, 0.3032], ["O", 0.5257, 0.2894, 0.0029], ["Ge", 0.1289, 0.6707, 0.1561], ["O", 0.0237, 0.7575, 0.4924], ["Sc", 0.3539, 0.0533, 0.7263], ["O", 0.5898, 0.4801, 0.8071], ["O", 0.8213, 0.5212, 0.8118], ["Sc", 0.2026, 0.9032, 0.9986], ["O", 0.4626, 0.7449, 0.8942], ["O", 0.8036, 0.6811, 0.1878], ["O", 0.6021, 0.2786, 0.2035], ["O", 0.8854, 0.3219, 0.4463], ["O", 0.2978, 0.2849, 0.1475], ["Ge", 0.3833, 0.334, 0.0396], ["O", 0.4389, 0.589, 0.5986], ["O", 0.8474, 0.1494, 0.619], ["Ge", 0.2144, 0.1383, 0.9453], ["O", 0.9734, 0.9673, 0.5979], ["Ge", 0.2883, 0.8781, 0.4113], ["O", 0.2725, 0.1181, 0.6075], ["O", 0.4632, 0.1597, 0.7878], ["O", 0.0723, 0.2069, 0.5183], ["O", 0.2037, 0.7979, 0.8793], ["O", 0.7244, 0.1047, 0.2665], ["Ge", 0.4828, 0.0498, 0.4823], ["Ge", 0.5502, 0.2976, 0.5134], ["Ge", 0.4928, 0.8261, 0.7778], ["Ge", 0.2343, 0.7929, 0.7417], ["O", 0.3149, 0.8326, 0.2772], ["Ge", 0.6607, 0.1563, 0.1499], ["O", 0.7344, 0.9632, 0.6644], ["O", 0.544, 0.948, 0.8312], ["O", 0.6745, 0.2203, 0.8285], ["O", 0.4464, 0.6337, 0.3295], ["O", 0.5811, 0.9762, 0.4111], ["O", 0.6994, 0.5818, 0.5738], ["Sc", 0.3758, 0.2355, 0.2907], ["Ge", 0.369, 0.7049, 0.2337], ["O", 0.1429, 0.2476, 0.8839], ["O", 0.6499, 0.497, 0.1889], ["Ge", 0.7755, 0.1708, 0.9193], ["O", 0.5035, 0.0371, 0.6221], ["O", 0.1379, 0.8037, 0.1038]]}, "structure_after_r2scan": {"lattice_angstrom": [[11.956, 0.205, 0.195], [0.205, 12.318, -0.162], [0.195, -0.162, 11.643]], "sites_fractional": [["O", 0.855, 0.8055, 0.0481], ["O", 0.2087, 0.0125, 0.87], ["O", 0.48, 0.7291, 0.1287], ["O", 0.2423, 0.1936, 0.3698], ["O", 0.6623, 0.1991, 0.5714], ["O", 0.5969, 0.39, 0.4491], ["O", 0.3638, 0.3912, 0.367], ["Sc", 0.1264, 0.2506, 0.201], ["O", 0.8642, 0.525, 0.1422], ["O", 0.7512, 0.9349, 0.2225], ["O", 0.7689, 0.1888, 0.0754], ["O", 0.6901, 0.4077, 0.0019], ["O", 0.4405, 0.4676, 0.135], ["O", 0.9273, 0.8092, 0.2872], ["Ge", 0.3463, 0.6355, 0.5205], ["O", 0.1457, 0.8219, 0.6763], ["Ge", 0.8411, 0.6223, 0.5458], ["Ge", 0.5742, 0.3972, 0.0996], ["O", 0.2321, 0.5551, 0.4878], ["O", 0.8891, 0.6107, 0.403], ["O", 0.6727, 0.6201, 0.0061], ["Sc", 0.587, 0.4947, 0.6189], ["Sc", 0.6066, 0.099, 0.7377], ["Ge", 0.9872, 0.4747, 0.0689], ["Ge", 0.5047, 0.815, 0.0172], ["O", 0.8088, 0.9978, 0.9252], ["Ge", 0.4293, 0.0664, 0.0576], ["O", 0.396, 0.9242, 0.0273], ["O", 0.8349, 0.7623, 0.5892], ["Ge", 0.6774, 0.5127, 0.901], ["Ge", 0.2367, 0.4167, 0.452], ["Ge", 0.7622, 0.8708, 0.9566], ["O", 0.3866, 0.9789, 0.3982], ["O", 0.7625, 0.7964, 0.8266], ["O", 0.6343, 0.8694, 0.0346], ["O", 0.2697, 0.6364, 0.1109], ["Ge", 0.7961, 0.2612, 0.5882], ["O", 0.9354, 0.1733, 0.9017], ["O", 0.9699, 0.3438, 0.7314], ["O", 0.4753, 0.1792, 0.4432], ["Sc", 0.4546, 0.3425, 0.8195], ["O", 0.0874, 0.6385, 0.2566], ["Ge", 0.872, 0.4524, 0.7217], ["O", 0.316, 0.4026, 0.911], ["O", 0.7541, 0.3783, 0.6706], ["Ge", 0.7261, 0.0136, 0.3456], ["O", 0.1676, 0.9313, 0.4494], ["O", 0.5741, 0.0889, 0.0468], ["O", 0.0559, 0.5908, 0.023], ["Ge", 0.008, 0.2789, 0.4259], ["Ge", 0.2131, 0.1949, 0.5217], ["Ge", 0.8164, 0.8082, 0.1944], ["Ge", 0.9907, 0.6987, 0.3537], ["O", 0.5973, 0.7951, 0.6617], ["O", 0.3472, 0.1404, 0.9603], ["O", 0.1051, 0.3862, 0.3937], ["O", 0.254, 0.3274, 0.5659], ["Ge", 0.8622, 0.0211, 0.5791], ["O", 0.367, 0.8783, 0.722], ["O", 0.1364, 0.1248, 0.086], ["Ge", 0.0044, 0.29, 0.866], ["Ge", 0.7378, 0.8258, 0.684], ["O", 0.951, 0.4036, 0.944], ["O", 0.4024, 0.0951, 0.1997], ["O", 0.492, 0.3554, 0.6424], ["O", 0.998, 0.2127, 0.2968], ["Ge", 0.7292, 0.5816, 0.1401], ["Ge", 0.087, 0.8611, 0.5495], ["O", 0.071, 0.3853, 0.138], ["O", 0.3324, 0.7755, 0.4972], ["O", 0.3315, 0.6526, 0.6743], ["O", 0.9323, 0.5416, 0.6265], ["O", 0.8407, 0.0301, 0.4323], ["Sc", 0.4969, 0.4901, 0.3432], ["O", 0.4947, 0.32, 0.9912], ["Ge", 0.1259, 0.6768, 0.1148], ["O", 0.0517, 0.7409, 0.4803], ["Sc", 0.3574, 0.0612, 0.7434], ["O", 0.5709, 0.4859, 0.8055], ["O", 0.8043, 0.5343, 0.8282], ["Sc", 0.2167, 0.8848, 0.9828], ["O", 0.4949, 0.757, 0.8793], ["O", 0.728, 0.7015, 0.2244], ["O", 0.5652, 0.2857, 0.1965], ["O", 0.8719, 0.3197, 0.4774], ["O", 0.2948, 0.298, 0.1513], ["Ge", 0.3576, 0.3777, 0.0478], ["O", 0.4744, 0.5627, 0.511], ["O", 0.8666, 0.1497, 0.644], ["Ge", 0.1949, 0.1351, 0.9516], ["O", 0.9816, 0.9483, 0.6076], ["Ge", 0.2955, 0.8727, 0.3976], ["O", 0.2705, 0.105, 0.6149], ["O", 0.4629, 0.1851, 0.7711], ["O", 0.0664, 0.1969, 0.5317], ["O", 0.2424, 0.7651, 0.8795], ["O", 0.675, 0.1345, 0.2914], ["Ge", 0.4917, 0.0335, 0.4752], ["Ge", 0.546, 0.2807, 0.5225], ["Ge", 0.5043, 0.8511, 0.7681], ["Ge", 0.2675, 0.7705, 0.7339], ["O", 0.2912, 0.8187, 0.2585], ["Ge", 0.6446, 0.1658, 0.1503], ["O", 0.7465, 0.9679, 0.6586], ["O", 0.5381, 0.9763, 0.8268], ["O", 0.7037, 0.185, 0.8341], ["O", 0.4008, 0.6245, 0.3253], ["O", 0.6161, 0.9657, 0.4288], ["O", 0.7076, 0.5818, 0.5704], ["Sc", 0.3816, 0.2313, 0.2877], ["Ge", 0.3593, 0.6952, 0.2078], ["O", 0.1455, 0.2443, 0.8694], ["O", 0.6328, 0.4953, 0.2097], ["Ge", 0.7969, 0.1402, 0.933], ["O", 0.4929, 0.0269, 0.621], ["O", 0.1141, 0.8128, 0.0852]]}, "run_times": ["r²SCAN and HSE06 on the channel's crystal in our DFT code (8 atoms): 8 s on 16 vCPUs (Intel Xeon).", "melt, quench and vibrations of the glass with PET-MAD, 6 runs (116 atoms): 2,376 to 3,223 s each on 4 vCPUs (AMD EPYC).", "r²SCAN relaxation of the glass in our DFT code, 6 runs (116 atoms): 226 to 711 s each on 16 vCPUs (AMD EPYC, Intel Xeon).", "levels of the glass in our DFT code, once with HSE06 and twice with dielectric-dependent PBE0, 6 runs (116 atoms): 438 to 780 s each on 16 vCPUs (AMD EPYC).", "melt and quench of the insulator on the channel with PET-MAD, 10 runs (296 atoms): 1,007 to 4,465 s each on 16 vCPUs (AMD EPYC, Intel Xeon).", "r²SCAN relaxation of the stack in our DFT code, 10 runs (392 atoms): 260 to 508 s each on 16 vCPUs (AMD EPYC, Intel Xeon)."]}